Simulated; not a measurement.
{"formula": "Tl3AgCr4O14", "space_group": "C2/c", "property": "orbital make-up of the electronic states", "method": {"name": "r²SCAN, with Löwdin's projections of the states", "program": "our DFT code", "known_error": "In our tests on 61 crystals, our DFT code and VASP agreed within 0.05 eV on a centre and 1 point on a share nine times in ten, but another choice of orbitals often changes a share by 10 to 60% of itself, and typically moves a centre by 0.1 eV, or by 0.3 for an early metal's d and 0.7 for a metal's p."}, "notes": ["Our DFT code projects the states on free atoms' orbitals, made orthogonal by Löwdin's method, and our own script averages over energy, so counts and shares are approximate.", "A shell's centre is the mean energy of the middle 80% of its filled states, over all its element's atoms, and its marks are the means around their 10% and 90% points. Its count includes its share of the bonds, so a formally empty shell has one too.", "What a shell has below the lowest energy that is counted, as in the 2s bands of N, O and F, is left out, so its count can be short.", "Energies are from the valence-band top, and states are counted down to −12 eV, or −17 for Tl 6s. A shell may have gaps between its marks, so its centre is a mean and needn't be a level. Weight in a distant band can pull a mark far out, and the centre too.", "The shares of the highest filled and the lowest empty state are means over any states that are degenerate with them. Those within 0.3 eV can differ, since a flatter band nearby can outweigh that state.", "The rest of the states lies in shells that aren't named, such as most elements' outer s, or in no orbital, as between the atoms. Most metals' empty p shells aren't projected on, so their neighbours' counts and shares take in part of that weight.", "These states are calculated without spin–orbit coupling, which would split Tl 6p.", "The remaining notes are on the crystal's structure and ground state.", "The gap in r²SCAN is typically 20 to 30% too narrow, by our tests."], "values": {"filled_shells": {"Tl 6s": {"electrons_per_atom": 1.9, "centre_eV": -2.5, "lower_mark_eV": -5.4, "upper_mark_eV": -0.7}, "Tl 6p": {"electrons_per_atom": 0.4, "centre_eV": -3.71, "lower_mark_eV": -5.2, "upper_mark_eV": -1.3}, "Ag 4d": {"electrons_per_atom": 9.7, "centre_eV": -1.47, "lower_mark_eV": -3.7, "upper_mark_eV": -0.2}, "Cr 3d": {"electrons_per_atom": 3.9, "centre_eV": -4.42, "lower_mark_eV": -5.5, "upper_mark_eV": -2.5}, "O 2p": {"electrons_per_atom": 4.6, "centre_eV": -3.04, "lower_mark_eV": -5.1, "upper_mark_eV": -1.2}}, "shares_within_0.3_eV_of_the_valence_band_top_percent": {"Ag 4d": 50, "O 2p": 33, "Cr 3d": 11, "Tl 6s": 2, "Tl 6p": 1, "the rest": 4}, "shares_within_0.3_eV_of_the_conduction_band_bottom_percent": {"Cr 3d": 56, "O 2p": 35, "Tl 6p": 3, "Ag 4d": 1, "the rest": 6}, "shares_of_the_highest_filled_state_percent": {"Ag 4d": 48, "O 2p": 36, "Cr 3d": 9, "Tl 6s": 3, "the rest": 4}, "shares_of_the_lowest_empty_state_percent": {"Cr 3d": 56, "O 2p": 31, "Tl 6p": 7, "the rest": 5}}, "structure": {"cell": {"a": 10.281, "b": 10.426, "c": 13.505, "beta": 106.71}, "sites": [["Tl", "4e", 0, 0.0362, 0.25], ["Tl", "8f", 0.0674, 0.3167, 0.0041], ["Ag", "4e", 0, 0.4398, 0.25], ["Cr", "8f", 0.201, 0.0708, 0.5471], ["Cr", "8f", 0.206, 0.26, 0.7453], ["O", "8f", 0.1297, 0.2561, 0.2183], ["O", "8f", 0.1333, 0.437, 0.414], ["O", "8f", 0.1406, 0.0718, 0.0368], ["O", "8f", 0.142, 0.1561, 0.6395], ["O", "8f", 0.1506, 0.1435, 0.4383], ["O", "8f", 0.1491, 0.2134, 0.8386], ["O", "8f", 0.1615, 0.4064, 0.7128]], "relaxed_in": "r²SCAN", "starting_structure": "a calculated one from the Materials Project"}, "ground_state": {"method": "r²SCAN", "program": "our DFT code", "energy_above_hull_meV_per_atom": 0, "magnetic_order": "none"}, "run_times": {"this_property": ["Our DFT code, r²SCAN single point with density of states (44 atoms, 48 k-points, 320-point k-mesh for the density of states): 2.4 min on 16 vCPUs (AMD EPYC)."]}}